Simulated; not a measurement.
{"formula": "Gd3NbO7", "space_group": "Cmcm", "property": "relaxed structure and formation energy", "method": {"name": "r²SCAN", "program": "dft", "known_error": "On oxides and halides in our tests, it missed measured formation enthalpies by 0.07 eV per atom and volumes by 1% on average. Its competing phases and elements may have used one too. Put on one zero, their energies agreed within 0.13 meV per atom in nine of ten, but about one magnetic run in fifty ended in another state."}, "notes": ["A learned potential took the relaxation's first steps, and DFT finished it. No distortion of lower symmetry was looked for, except any that an order of spins or orbitals brings, so the crystal may be unstable against one.", "The hull is built from a list of measured and predicted phases of these elements, in the same method. Most of those were relaxed by a learned potential and then loosely by DFT, which in a few left the potential's cell as it was.", "In our tests the cohesive energies of 22 transition metals missed by 0.4 eV per atom on average, and a compound carries its elements' errors in proportion.", "A label such as Gd1 counts that element's sites, in the structure's order.", "The formation energy is relative to ferromagnetic hcp Gd, bcc Nb and O₂ molecules.", "The relaxed crystal is itself among the listed phases, one from the Materials Project.", "In a wide-gap oxide of Ti, V, Nb, Ta, Mo or W, the gap in r²SCAN is typically 0 to 15% below the measured edge of absorption, by our tests.", "r²SCAN can choose the wrong magnetic order, or give one to a crystal that really has none."], "caution": "Some of these results are doubtful; see the notes after them.", "structure": {"cell": {"a": 7.479, "b": 10.616, "c": 7.562}, "sites": [["Gd", "4a", 0, 0, 0], ["Gd", "8g", 0.2325, 0.2678, 0.25], ["Nb", "4b", 0, 0.5, 0], ["O", "4c", 0, 0.1365, 0.25], ["O", "4c", 0, 0.436, 0.25], ["O", "4c", 0, 0.871, 0.25], ["O", "16h", 0.1952, 0.3765, 0.5315]], "relaxed_in": "r²SCAN", "before_relaxation": {"source": "a calculated one from the Materials Project", "space_group": "Cmcm", "cell": {"a": 7.494, "b": 10.646, "c": 7.592}, "sites": [["Gd", "4a", 0, 0, 0], ["Gd", "8g", 0.2325, 0.2675, 0.25], ["Nb", "4b", 0, 0.5, 0], ["O", "4c", 0, 0.136, 0.25], ["O", "4c", 0, 0.4336, 0.25], ["O", "4c", 0, 0.8707, 0.25], ["O", "16h", 0.1972, 0.3761, 0.5317]]}}, "values": {"formation_energy_eV_per_atom": -3.557, "energy_above_hull_meV_per_atom": 0, "cohesive_energy_eV_per_atom": 7.05, "band_gap_eV": 3.22, "gap_is_direct": false, "least_direct_gap_eV": 3.41, "density_g_per_cm3": 7.49, "volume_Å3_per_atom": 13.65, "magnetic_order": "antiferromagnetic", "kind_of_order_is_decided_in_this_method": false, "net_moment_μB_per_formula_unit": 0.0, "dimensions_of_bonding": 3, "is_polar": false, "nearest_neighbours_Å": {"Nb–O": 1.98, "Gd–O": 2.23}, "neighbours": {"Gd1": "8 O (2 at 2.33, 2 at 2.38 and 4 at 2.64 Å) [distorted GdO₈ cube]", "Gd2": "7 O at 2.23 to 2.49 Å", "Nb": "6 O (4 at 1.98 and 2 at 2.01 Å) [NbO₆ octahedron, angles 84 to 96°]", "O1 and O3": "4 Gd at 2.23 to 2.38 Å", "O2": "2 Nb at 2.01 Å (140° apart) and 2 Gd at 2.49 Å", "O4": "1 Nb at 1.98 Å and 3 Gd (1 at 2.32, 1 at 2.44 and 1 at 2.64 Å)"}, "shortest_distances_of_other_pairs_Å": {"Gd–Gd": 3.48, "Gd–Nb": 3.56, "Nb–Nb": 3.78}, "lowest_mixture_of_other_formulas": [{"formula": "GdNbO4", "space_group": "C2/c", "share_of_atoms": 0.545, "formation_energy_eV_per_atom": -3.412, "structure_is_from": "the Materials Project"}, {"formula": "Gd2O3", "space_group": "Ia-3", "share_of_atoms": 0.455, "formation_energy_eV_per_atom": -3.722, "structure_is_from": "the Materials Project"}], "energy_above_that_mixture_meV_per_atom": -4}, "notes_on_the_results": {"notes": ["Through its 8 O, Gd1 shares edges with 10 Gd and 2 Nb. Through its 7 O, Gd2 shares edges with 7 Gd and 2 Nb, and corners with 1 Gd and 2 Nb. Through its 6 O, Nb shares edges with 6 Gd, and corners with 4 Gd and 2 Nb (Nb–O–Nb 140°).", "Another structure of this formula, one from the Materials Project in space group C222_1, lies 4 meV per atom below the crystal, which counts as a tie, and has nearly the same volume.", "The magnetic order is undecided, since the lowest states are too close to rank with confidence.", "The gap depends on the order: in r²SCAN and on the same k-points, another state, with a net moment of 7.0 μB per formula unit, has a gap that is 0.19 eV narrower.", "The band gap is indirect, from the zone-boundary point k = (0, 1, 0) to Γ. The least direct gap lies at Γ. Here k is in the reciprocal axes of the conventional cell."]}, "run_times": {"relaxation_and_ground_state": ["r²SCAN single point, 15 runs (22 atoms, spin-polarised): from 20 s (36 k-points, light settings) to 2.7 min (128 k-points) on 4 vCPUs, summing to 10 min.", "r²SCAN single point, 7 runs (spin-polarised, light settings): from 9 s (22 atoms, 36 k-points) to 28 s (44 atoms, 24 k-points) on 16 vCPUs (AMD EPYC), summing to 2.3 min.", "r²SCAN relaxation (22 atoms, 36 k-points, spin-polarised, 5 steps): 29 s on 4 vCPUs (Intel Xeon 6975P-C).", "r²SCAN single point with band energies, 2 runs (22 atoms, 128 k-points, spin-polarised): 5.7 min (bands at 74 k-points) and 6.3 min (bands at 10 k-points) on 4 vCPUs.", "Together these used 2.1 vCPU-hours."]}}